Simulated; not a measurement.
{"formula": "YF3", "space_group": "P-3c1", "property": "vacancy", "of": {"defect": "Y vacancy", "charge": 0}, "method": {"name": "r²SCAN supercell, relaxed in a fixed cell", "program": "dft", "known_error": "In 25 pure metals the vacancy's energy was 0.3 eV from the measured one on average and up to 1.1 eV off, and five vacancies other than O's in compounds with a gap were 0.2 to 1.1 eV too low; no alloy or metallic compound was checked, and of magnetic compounds only two oxides, whose O vacancies were 0.3 and 0.9 eV too high."}, "notes": ["Those differ slightly, which adds to the error of any difference between the runs, and can by itself fail a check.", "Only the neutral defect was calculated, though in a crystal with a gap a charged one may cost less.", "The remaining notes are on the crystal's structure and ground state.", "A real form can lie above another if it is made at high pressure or temperature. DFT can also misrank two forms, as r²SCAN puts rutile above anatase, and hcp Co above bcc.", "The gap of a halide in r²SCAN is typically 25 to 35% too narrow, by our tests."], "values": {"formation_energy_with_its_atom_put_in_its_element_eV": null, "element_as": null, "change_of_net_moment_muB": null}, "structure": {"cell": {"a": 6.765, "c": 6.95}, "sites": [["Y", "6f", 0.3458, 0, 0.25], ["F", "2a", 0, 0, 0.25], ["F", "4d", "1/3", "2/3", 0.1822], ["F", "12g", 0.0675, 0.3742, 0.9211]], "relaxed_in": "r²SCAN", "starting_structure": "a calculated one from the Materials Project"}, "ground_state": {"method": "r²SCAN", "program": "dft", "energy_above_hull_meV_per_atom": 27, "magnetic_order": "none"}, "notes_on_the_results": {"notes": ["Its energy isn't settled. One F lies 6.8 Å away, about as far as the supercell reaches, yet its bond to one F, which is 4.9 Å from the defect, goes from 2.58 to 1.95 Å. So the distortion may be that of the defect and its copies together, and a lone one's may differ. It changes the moments of atoms over 5.5 Å away by up to 0.4 μB, so either its own holes or electrons have settled far from it, or the whole supercell has turned magnetic. In a supercell of 72 atoms that repeats every 9.7 Å, the calculation gave 20.45 eV for the vacancy, against hcp Y (space group P6_3/mmc, ferromagnetic in r²SCAN, unlike the real metal; the moments lower that metal by about 40 meV per Y atom). The cell's net moment changed by 1.00 μB. A lone vacancy's energy in this crystal may be very different, so nothing here counts as a value. A learned potential (PET-OMat) gave DFT its first guess. Four further starting structures for DFT had a new bond between two of the vacancy's anions. Those gave no clearly lower form.", "The remaining notes are on the crystal's structure and ground state.", "The crystal lies 27 meV per atom above another structure of this formula, a measured one (COD 4124705) in space group Pnma."]}, "run_times": {"this_property": ["The learned potential PET-OMat, relaxations of a supercell with a vacancy (71 atoms, 1 defect position): 1.8 min on 16 vCPUs (AMD EPYC).", "r²SCAN relaxation in a fixed cell, 11 runs (9 k-points): from 32 s (71 atoms, 6 steps) to 3.6 min (71 atoms, spin-polarised, 21 steps) on 16 vCPUs (AMD EPYC), summing to 22 min.", "r²SCAN relaxation in a fixed cell, 4 runs (71 atoms, 9 k-points): from 1.8 min (7 steps) to 5.1 min (12 steps) on 4 vCPUs, summing to 12 min.", "r²SCAN single point, 16 runs (71 atoms, spin-polarised): from 33 s (9 k-points) to 1.7 min (3×3×3 k-mesh) on 16 vCPUs (AMD EPYC), summing to 14 min.", "r²SCAN single point, 5 runs: from 4 s (24 atoms, 3×3×3 k-mesh) to 4.1 min (71 atoms, 9 k-points, spin-polarised) on 4 vCPUs, summing to 9.6 min.", "r²SCAN single point (71 atoms, 9 k-points, spin-polarised): 2.5 min on 16 vCPUs (AMD EPYC).", "r²SCAN single point (71 atoms, 9 k-points, spin-polarised): 9 s on one H100 GPU.", "r²SCAN single point (71 atoms, 9 k-points, spin-polarised): 13 min on 4 vCPUs (Intel Xeon Platinum 8259CL).", "Together these used 13 vCPU-hours and 9 s of an H100.", "Its runs, timed or not, include those on the perfect crystal, but not any shared ones behind its element's energy."]}}